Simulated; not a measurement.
{"formula": "AlPS4", "space_group": "P222", "property": "band gap", "method": {"name": "HSE06, without phonons or spin–orbit coupling, but for the values that name the coupling", "program": "our DFT code", "known_error": "In our tests on 150 semiconductors to which it gave 1 to 4 eV, HSE06 missed the measured gap by 0.3 eV on average, and was up to about 1 eV too narrow in ionic ones."}, "notes": ["HSE06's band edges were sought on its k-mesh, at points where the ground state's bands lie at or near their edges, and where its own levels pointed to a narrower gap. So a place that symmetry doesn't fix is usually taken from those bands, and is only rough.", "Coordinates of k are in the reciprocal axes of the conventional cell.", "The remaining notes are on the crystal's structure and ground state.", "A real form can lie above another if it is made at high pressure or temperature. DFT can also misrank two forms, as r²SCAN puts rutile above anatase, and hcp Co above bcc."], "caution": "The crystal's structure or ground state is in some doubt; see the notes after the results.", "values": {"band_gap_eV": 3.67, "gap_type": "indirect", "valence_top_at": "zone-boundary point k = (0.5, 0, 0)", "conduction_bottom_at": "near k = (0.5, 0.4, 0)", "least_direct_gap_eV": 3.87, "least_direct_gap_at": "zone-boundary point k = (0.5, 0, 0)", "band_gap_with_spin_orbit_eV": 3.67}, "structure": {"cell": {"a": 5.639, "b": 5.643, "c": 9.51}, "sites": [["Al", "1a", 0, 0, 0], ["Al", "1f", 0.5, 0, 0.5], ["P", "1b", 0.5, 0, 0], ["P", "1h", 0.5, 0.5, 0.5], ["S", "4u", 0.275, 0.2076, 0.8816], ["S", "4u", 0.2889, 0.2761, 0.3838]], "relaxed_in": "r²SCAN+rVV10", "starting_structure": "a measured one from the Crystallography Open Database"}, "ground_state": {"method": "r²SCAN+rVV10", "program": "our DFT code", "energy_above_hull_meV_per_atom": 23, "band_gap_eV": 2.86, "magnetic_order": "none"}, "repeats": [{"of": "relaxation and ground state", "report": ["VASP relaxed AlPS₄ again in r²SCAN+rVV10, from our DFT code's structure but with its own starting spins, with VASP's own PAW files and energies of the elements. Our DFT code's values are in brackets.", "It has space group P222, with a = 5.636 Å (5.639 Å), b = 5.639 Å (5.643 Å), c = 9.486 Å (9.510 Å), and no atom shifted by more than 0.002 Å within the cell.", "Formation energy: −0.666 eV per atom (−0.666).", "Volume: 25.12 Å³ per atom (25.22).", "Gap in HSE06: 3.69 eV (3.67).", "Gap in r²SCAN+rVV10: 2.86 eV (2.86).", "For the gap, VASP ran HSE06 on a coarse k-mesh. Its gap is corrected by the change in our DFT code's from that mesh to the ground state's, which is under 0.01 eV."], "run_times": {"this_calculation": ["The learned potential PET-OMat, finite-difference Hessian to precondition DFT's relaxation, 2 runs (12 atoms): 10 s each on 4 vCPUs (AMD EPYC).", "Our DFT code, HSE06 single point with band energies (12 atoms, 8 k-points, bands at 2 k-points): 8 s on 16 vCPUs (AMD EPYC)."]}}, {"of": "a study of the band edges with spin–orbit coupling", "report": ["VASP calculated the crystal again in r²SCAN with spin–orbit coupling, self-consistently and with no atom moved. VASP's levels were taken at the k-points of our DFT code's edges. The bands without the coupling are our DFT code's, and so is the finding of which levels have opposed spins.", "Band gap with the coupling: 2.88 eV, indirect, from the zone-boundary point k = (0.5, 0, 0) to a point near k = (0.5, 0.42, 0). Here k is in the reciprocal axes of the conventional cell.", "Without the coupling, neither edge is a threefold level that lies clear of the other bands, so no split-off energy is given.", "Spins at the valence edge: the band's two branches lie within 1 meV of each other. Near the zone-boundary point k = (0.5, 0, 0) they have no splitting that is linear in k, or one with a coefficient under 0.05 eV Å.", "Spins at the conduction edge: the band's two branches lie 1.0 meV apart. The edge lies 0.093 Å⁻¹ from the zone-boundary point k = (0.5, 0.5, 0), where time reversal makes them meet, and 17 meV lower than the band there. That is more than the splitting, so the edge has been moved by something else, and no linear coefficient describes it."]}], "notes_on_the_results": {"notes": ["Spin–orbit coupling doesn't change the gap in r²SCAN on this structure, and so is taken not to change HSE06's.", "The remaining notes are on the crystal's structure and ground state.", "Its volume ends 5% larger than in the measured structure from which it began, which is beyond the usual error.", "The crystal lies 23 meV per atom above another structure of this formula, one built by analogy with a form of GaPS₄, in space group P2_1/c."]}, "run_times": {"this_property": ["Our DFT code, HSE06 single point with band energies (12 atoms, 32 k-points, bands at 2 k-points): 19 s on 16 vCPUs (AMD EPYC).", "Our DFT code, r²SCAN single point, 2 runs (12 atoms): 9 s (36 k-points) and 13 s (120 k-points) on 4 vCPUs (AMD EPYC).", "Our DFT code, r²SCAN single point with band energies (12 atoms, 36 k-points, bands at 74 k-points): 8 s on 16 vCPUs (AMD EPYC).", "Our DFT code, r²SCAN single point with band energies (12 atoms, 36 k-points, bands at 22 k-points): 13 s on 4 vCPUs (AMD EPYC).", "Our DFT code, r²SCAN+SOC single point with band energies (12 atoms, 36 k-points, with a search for the band edges over many further k-points): 36 s on 16 vCPUs (AMD EPYC).", "Together these used 19 vCPU-minutes.", "Of these, the runs added for a study of the band edges with spin–orbit coupling (methods run: r²SCAN, r²SCAN+SOC) used 14 vCPU-minutes.", "A calculation may also rest on runs that weren't added for it."]}}